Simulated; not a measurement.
{"formula": "CaB2O4", "space_group": "Pccn", "property": "large polarons", "method": {"name": "r²SCAN, by Fröhlich's model and Feynman's solution of it, from the band masses, the Born charges and the vibrations at Γ", "program": "dft", "known_error": "In our tests on six simple semiconductors and halides, the electrons' coupling lay within 20% of the value that follows from measurements in five (listed by Devreese, arXiv:cond-mat/0004497) and was half of it in CuCl (whose measured phonon we took from memory), and holes, edges of d or f bands and compounds of Pb, Bi or Po weren't tested."}, "notes": ["Masses are in electron masses, at the polar phonons' energy from each band edge, and α is the Fröhlich coupling. The model leaves out short-range forces, which can trap a carrier whatever its α.", "Here k is in the reciprocal vectors of the cell that is given.", "The remaining notes are on the crystal's structure and ground state.", "The gap in r²SCAN is typically 20 to 30% too narrow, by our tests."], "values": {"electron_frohlich_coupling": 2.47, "electron_polaron_binding_meV": 198, "electron_polaron_mass_m_e": 1.0, "hole_frohlich_coupling": null, "hole_polaron_binding_meV": null, "hole_polaron_mass_m_e": null, "mean_longitudinal_polar_phonon_meV": 77}, "structure": {"cell": {"a": 8.362, "b": 13.824, "c": 5.008}, "sites": [["Ca", "8e", 0.1159, 0.1435, 0.1217], ["B", "8e", 0.0363, 0.6375, 0.8739], ["B", "8e", 0.2455, 0.5502, 0.1282], ["O", "8e", 0.1005, 0.6093, 0.1127], ["O", "8e", 0.1054, 0.1861, 0.6298], ["O", "8e", 0.1111, 0.6134, 0.6404], ["O", "8e", 0.2416, 0.0091, 0.878]], "relaxed_in": "r²SCAN", "starting_structure": "a measured one from the Crystallography Open Database"}, "ground_state": {"method": "r²SCAN", "program": "dft", "energy_above_hull_meV_per_atom": 0, "magnetic_order": "none"}, "notes_on_the_results": {"notes": ["ε∞ is 2.76 and ε₀ is 7.17, and 1/ε∞ − 1/ε₀, as a mean over directions, is 0.221. The longitudinal polar modes that screen most lie between 33 and 178 meV. One mean stands for them only roughly.", "Electrons, at Γ: the conductivity mass is 0.63, and α uses ⟨√m⟩² = 0.63. Summed over the polar modes, α is 2.47, and with a mean phonon of 77 meV the length √(ħ/2mω) is 8.8 Å. The polaron is bound by 198 meV, and its mass is 1.0.", "Holes, at a point near k = (0, 0, 0.38): their bands are flat in some direction, so they have no mass, and the model doesn't apply."]}, "run_times": {"this_property": ["r²SCAN DFPT Γ-point phonons, permittivity and Born charges with their ground state (56 atoms, 24 k-points): 37 min on 16 vCPUs (AMD EPYC).", "r²SCAN single point with band energies, 2 runs (56 atoms, 24 k-points): 59 s (bands at 56 k-points) and 87 s (bands at 105 k-points) on 16 vCPUs (AMD EPYC).", "Together these used 10 vCPU-hours."]}}